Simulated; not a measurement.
{"formula": "W2C", "space_group": "P-31m", "property": "dilute substitutional solute", "of": {"solute": "Si"}, "method": {"name": "r²SCAN supercell, relaxed in a fixed cell and corrected for its strain", "program": "dft", "known_error": "In pure non-magnetic metals, plain r²SCAN missed 22 measured heats of solution by 0.13 eV on average and up to 0.5, 32 changes of volume by 0.6 Å³ and up to 3.8, with transition metals' the worst, and 18 bindings with a vacancy by 0.07 eV and up to 0.2, and all three heats at saturation were 0.3 to 0.7 eV too high; no compound was checked."}, "notes": ["One atom of Si took the place of one of W or C in a supercell of 72 atoms that repeats every 9.5 Å, and the atoms were relaxed in the fixed cell. Each of three unlike sites was calculated.", "An element's sites are numbered in the order in which the structure lists them.", "The values leave out spin–orbit coupling."], "caution": "Some of these results are doubtful; see the notes after them.", "values": {"replaces": "W", "heat_of_solution_from_its_element_eV": 1.95, "chemical_potential_of_the_replaced_atom_for_that_heat_from_its_element_eV": 0.0, "heat_of_solution_at_saturation_eV": 2.43, "change_of_volume_Å3_per_solute_atom": -2.6}, "structure": {"cell": {"a": 5.226, "c": 4.744}, "sites": [["W", "6k", 0.3321, 0, 0.2476], ["C", "1a", 0, 0, 0], ["C", "2d", "1/3", "2/3", 0.5]], "relaxed_in": "r²SCAN", "starting_structure": "a calculated one from the Open Quantum Materials Database"}, "ground_state": {"method": "r²SCAN", "program": "dft", "energy_above_hull_meV_per_atom": 127, "magnetic_order": "none"}, "notes_on_the_results": {"notes": ["Its heat of solution on W is 1.95 eV, counted from Si (space group Fd-3m). By these energies the host lies above a mixture of other phases, and so can't grow in equilibrium. The conditions that those would set stand in for its growth, with a chemical potential, counted from the element at 0 K, of 0.00 eV for W. The heat would be 2.92 eV on C1 and 3.32 eV on C2. At saturation the heat on W is 2.43 eV, with chemical potentials, counted from the elements at 0 K, of −0.47 eV for Si and 0.00 eV for W, in equilibrium with elemental W and solid W₂Si from OQMD. That heat depends on how stable solid W₂Si really is, for which only a predicted structure was used. The higher the heat at saturation, the less dissolves. The host lies 127 meV per atom above its competing phases of other formulas, and is taken as level with them for the chemical potentials, which is a convention: setting them by the host and some of those phases could move a heat by many times that much.", "With the Si on W, relaxing moves the nearest atoms: 3 C by 0.20 Å inwards. The Si ends 0.43 Å off the site, and as nearest neighbours has 3 C at 1.99 to 2.06 Å. By the cell's stress and the host's bulk modulus, each atom of Si would shrink the crystal by 2.6 Å³, or 21% of a mean atom's volume. This state has no moments, and no run started with one on the solute.", "On C1 the Si would change the volume by +10.9 Å³, ends 0.83 Å off the site, and has 6 W at 2.27 to 2.60 Å. On C2 it would change the volume by +11.9 Å³, and has 6 W at 2.31 Å.", "No site between the atoms was calculated. Each cell was relaxed again after the Si had been pushed 0.3 Å off its place, so that no symmetry could hold it. That lowered the cell's energy by 1.26 eV for the lone Si on C1, and the results above are for that form. A lower form may still have been missed. Zero-point motion and the entropy of vibrations are left out.", "The remaining notes are on the crystal's structure and ground state.", "Another structure of this formula, one from the Materials Project in space group Pbcn, lies 16 meV per atom below the crystal."]}, "run_times": {"this_property": ["Choice of a supercell: 2 s on 16 vCPUs (AMD EPYC).", "r²SCAN single point, 5 runs: from 30 s (9 atoms, 1,536 k-points) to 5.6 min (72 atoms, 192 k-points) on 4 vCPUs, summing to 16 min.", "r²SCAN single point, 3 runs: from 3 s (9 atoms, 1,536 k-points) to 8 s (72 atoms, 192 k-points) on one H100 GPU, summing to 16 s.", "r²SCAN single point, 3 runs: from 7 s (9 atoms, 1,536 k-points) to 7.4 min (72 atoms, 192 k-points) on 16 vCPUs (AMD EPYC), summing to 10 min.", "r²SCAN relaxation in a fixed cell, 6 runs (72 atoms, 3×3×3 k-mesh): from 84 s (6 steps) to 4.2 min (9 steps) on 16 vCPUs, summing to 16 min.", "r²SCAN relaxation in a fixed cell (72 atoms, 3×3×3 k-mesh, 5 steps): 5 s on one H100 GPU.", "r²SCAN relaxation in a fixed cell, 3 runs (72 atoms, 3×3×3 k-mesh): from 65 s (5 steps) to 3.3 min (7 steps) on 4 vCPUs (Intel Xeon 6975P-C), summing to 7.3 min.", "Together these used 8.5 vCPU-hours and 20 s of an H100.", "Its runs, timed or not, include those on the perfect crystal, but not any shared ones behind its elements' energies and its competing phases."]}}